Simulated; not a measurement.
{"material": "Pb2P3O10", "space_group": "Cm (8)", "method": "Plane-wave PAW DFT in our DFT code, on a perfect, fully ordered crystal, which may really be disordered, or stable only at another pressure or temperature. The main method, r²SCAN, relaxed it at 0 K within its space group, and searched its primitive cell for a lower electronic or magnetic state. Its Fermi surface is in r²SCAN, PBEsol, LAK (the meta-GGA of Lebeda, Aschebrock and Kümmel), HSE06 and r²SCAN with spin–orbit coupling, all from that structure and any moments, with no further search. Spin–orbit coupling is left out unless it's named. The interpolated bands were cut into sheets at a row of energies, for a thermal mean at 295 K, and Chambers's formula was summed over the electrons' semiclassical orbits on them, without magnetic breakdown. Except in any section on phonons, the scattering isn't calculated. Every state is assumed to have either the same mean free path λ or the same relaxation time, whose size then cancels from the weak-field Hall coefficient.", "definitions": "The Hall tensor R is that of E = (R B) × J, and is negative for electrons. Its mean is a third of its trace. The Hall density is 1/|eR|, from that mean, and counts the carriers only for a single round pocket. ρλ is the resistivity times an equal path, and its mean is that of the mean conductivity. The Hall mobility is the size of the mean R over the mean resistivity, so in an anisotropic metal it mixes directions. It's left out where the anisotropy is extreme, or puts it above the mobility for every choice of axes. The ballistic conductance is per area of the named plane. x lies along a, y in the plane of a and b, and z at right angles to both.", "tests": "Our tests, as shares of a Hall tensor's largest component (or of 0.5e-10 m³/C, if that is more), for assumed scattering: in the main method, finer meshes and sheets moved about 4,000 metals' tensors at 0 K by a median 0.3%, about one in 100 by over 10%, and the worst by 56%. Our own sum over the triangles stands in for the orbits where the usual sheets failed, where ρλ differs over tenfold between directions, or where the tensors at 0 and 295 K lie very far apart. In PBEsol, VASP with BoltzTraP2 repeated 131 cells of up to 8 atoms within a median 2.5% for equal paths and 5% for equal times, though a tenth were over about 20% off, and the worst 73%. The finer settings moved the mean transverse magnetoresistance at 100 T nm by a median 0.3% of itself and up to 20%, where it's over 0.001%. HSE06's k-mesh is twice as coarse as the others', and neither it nor the phonons' meshes were tested.", "lab_check": "Our Hall coefficients missed their lab check, which was fixed beforehand for equal paths. In 15 nonmagnetic compounds at room temperature, two of them silicides and none an aluminide, the main method's differed from the measured ones by a median 59%, with one sign wrong, and 5 of 14 elements' signs were wrong too. For equal times the compounds' differed by 57%, with no sign wrong. With the phonons' own scattering they differed by 39%, with no sign wrong, in the 14 that gave a value. Most of the measurements are of films or were read off figures, and three doubtful ones were left out. Other studies of three of our worst misses, which we looked for only afterwards, differ from those used by up to tenfold and lie nearer to ours, so these figures may overstate our errors up to twofold.", "doubts": ["Some of these results are doubtful; see the notes after them."], "with_the_phonons'_scattering": "Its phonons weren't calculated, so its stability is unchecked too.", "Hall_coefficient_at_295_K_for_assumed_scattering_1e-10_m3_C": {"r²SCAN": {"equal_mean_free_paths": {"xx": 2.07, "xz": -1.98, "yy": 10.1, "zx": -2.13, "zz": 3.16, "mean": 5.11}, "equal_relaxation_times": {"xx": -1.31, "xz": -4.66, "yy": 12.4, "zx": -4.22, "zz": -0.004, "mean": 3.71}}, "PBEsol": {"equal_mean_free_paths": {"xx": 2.42, "xz": -4.07, "yy": 10.8, "zx": -3.2, "zz": 1.6, "mean": 4.95}, "equal_relaxation_times": {"xx": -1.08, "xz": -6.74, "yy": 12.8, "zx": -4.84, "zz": -2.14, "mean": 3.19}}, "LAK": {"equal_mean_free_paths": {"xx": 2.04, "xz": -1.65, "yy": 10.0, "zx": -1.95, "zz": 3.4, "mean": 5.14}, "equal_relaxation_times": {"xx": -1.2, "xz": -4.41, "yy": 12.4, "zx": -4.08, "zz": 0.233, "mean": 3.82}}, "HSE06": {"equal_mean_free_paths": {"xx": 0.752, "xz": 0.976, "yy": 2.86, "zx": -0.71, "zz": 4.37, "mean": 2.66}, "equal_relaxation_times": {"xx": -0.771, "xz": -0.272, "yy": 8.47, "zx": -2.69, "zz": 4.35, "mean": 4.02}}, "r²SCAN with spin–orbit coupling": {"equal_mean_free_paths": {"xx": 2.19, "xz": -1.79, "yy": 9.98, "zx": -2.03, "zz": 3.41, "mean": 5.19}, "equal_relaxation_times": {"xx": -1.2, "xz": -4.52, "yy": 12.5, "zx": -4.14, "zz": 0.14, "mean": 3.8}}}, "its_mean_for_equal_paths": {"sign": "All 5 methods with a value have it positive, though they share that assumption.", "range_across_methods_1e-10_m3_C": 2.53, "as_percent_of_their_mean_size": 55.0}, "from_that_mean": {"r²SCAN": {"sign": "as of holes", "Hall_density_1e22_per_cm3": 1.22, "Hall_density_per_atom": 0.163, "Hall_mobility_for_each_nm_of_path_cm2_V_s": 1.18}, "PBEsol": {"sign": "as of holes", "Hall_density_1e22_per_cm3": 1.26, "Hall_density_per_atom": 0.168, "Hall_mobility_for_each_nm_of_path_cm2_V_s": 1.17}, "LAK": {"sign": "as of holes", "Hall_density_1e22_per_cm3": 1.21, "Hall_density_per_atom": 0.162, "Hall_mobility_for_each_nm_of_path_cm2_V_s": 1.18}, "HSE06": {"sign": "as of holes", "Hall_density_1e22_per_cm3": 2.35, "Hall_density_per_atom": 0.313, "Hall_mobility_for_each_nm_of_path_cm2_V_s": 0.581}, "r²SCAN with spin–orbit coupling": {"sign": "as of holes", "Hall_density_1e22_per_cm3": 1.2, "Hall_density_per_atom": 0.16, "Hall_mobility_for_each_nm_of_path_cm2_V_s": 1.19}}, "by_band_in_r²SCAN_for_equal_paths": {"about": "The bands near the Fermi level, upwards in energy, but for those with next to no part. Two that a screw axis sticks together on a face of the zone count as one.", "bands": [{"percent_of_the_conductivity": 9.2, "part_of_the_mean_Hall_coefficient_1e-10_m3_C": 4.29}, {"percent_of_the_conductivity": 90.8, "part_of_the_mean_Hall_coefficient_1e-10_m3_C": 0.82}]}, "magnetoresistance": {"about": "The rise of the resistivity in a field, in % and to no finer than 0.001, for equal paths. It depends only on the field times the path. A mean is over fields and currents along x, y and z. These values have no lab check.", "transverse_mean": {"r²SCAN": {"100 T nm": 1.3, "1000 T nm": 34.0}, "PBEsol": {"100 T nm": 1.3, "1000 T nm": 34.0}, "LAK": {"100 T nm": 1.3, "1000 T nm": 34.0}, "HSE06": {"100 T nm": 1.1, "1000 T nm": 28.0}, "r²SCAN with spin–orbit coupling": {"100 T nm": 1.2, "1000 T nm": 34.0}}, "longitudinal_mean": {"r²SCAN": {"100 T nm": 0.45, "1000 T nm": 14.0}, "PBEsol": {"100 T nm": 0.37, "1000 T nm": 12.0}, "LAK": {"100 T nm": 0.48, "1000 T nm": 14.0}, "HSE06": {"100 T nm": 0.64, "1000 T nm": 17.0}, "r²SCAN with spin–orbit coupling": {"100 T nm": 0.44, "1000 T nm": 14.0}}, "in_r²SCAN_at_100_T_nm": {"field along x": {"current along x": 0.49, "current along y": 0.46, "current along z": 0.31}, "field along y": {"current along x": 3.2, "current along y": 0.29, "current along z": 2.4}, "field along z": {"current along x": 0.65, "current along y": 0.55, "current along z": 0.57}}}, "Fermi_surface": {"r²SCAN": {"rho_lambda_1e-16_ohm_m2": {"xx": 43.4, "xz": -19.2, "yy": 57.4, "zx": -19.2, "zz": 50.2, "mean": 43.3}, "mean_speed_1e5_m_s": 1.89, "ballistic_conductance_1e15_S_m2": {"(001)": 0.179, "(100)": 0.208, "(010)": 0.147, "(110)": 0.199, "(101)": 0.236, "(011)": 0.174, "(111)": 0.231}}, "PBEsol": {"rho_lambda_1e-16_ohm_m2": {"xx": 38.9, "xz": -15.2, "yy": 61.5, "zx": -15.2, "zz": 45.7, "mean": 42.2}, "mean_speed_1e5_m_s": 1.8, "ballistic_conductance_1e15_S_m2": {"(001)": 0.184, "(100)": 0.216, "(010)": 0.14, "(110)": 0.207, "(101)": 0.24, "(011)": 0.179, "(111)": 0.235}}, "LAK": {"rho_lambda_1e-16_ohm_m2": {"xx": 44.4, "xz": -20.0, "yy": 55.3, "zx": -20.0, "zz": 51.4, "mean": 43.5}, "mean_speed_1e5_m_s": 1.88, "ballistic_conductance_1e15_S_m2": {"(001)": 0.177, "(100)": 0.206, "(010)": 0.15, "(110)": 0.197, "(101)": 0.234, "(011)": 0.173, "(111)": 0.229}}, "HSE06": {"rho_lambda_1e-16_ohm_m2": {"xx": 52.4, "xz": -25.8, "yy": 50.0, "zx": -25.8, "zz": 59.5, "mean": 45.7}, "mean_speed_1e5_m_s": 2.37, "ballistic_conductance_1e15_S_m2": {"(001)": 0.165, "(100)": 0.189, "(010)": 0.159, "(110)": 0.182, "(101)": 0.22, "(011)": 0.162, "(111)": 0.216}}, "r²SCAN with spin–orbit coupling": {"rho_lambda_1e-16_ohm_m2": {"xx": 44.7, "xz": -20.5, "yy": 55.9, "zx": -20.5, "zz": 51.6, "mean": 43.5}, "mean_speed_1e5_m_s": 1.89, "ballistic_conductance_1e15_S_m2": {"(001)": 0.177, "(100)": 0.206, "(010)": 0.149, "(110)": 0.198, "(101)": 0.235, "(011)": 0.173, "(111)": 0.23}}}, "at_0_K": {"Hall_coefficient_1e-10_m3_C": {"r²SCAN": {"equal_mean_free_paths": {"xx": 2.55, "xz": -1.27, "yy": 11.8, "zx": -1.43, "zz": 3.38, "mean": 5.9}, "equal_relaxation_times": {"xx": -0.859, "xz": -4.31, "yy": 11.8, "zx": -4.05, "zz": 0.532, "mean": 3.82}}, "PBEsol": {"equal_mean_free_paths": {"xx": 2.71, "xz": -3.05, "yy": 10.6, "zx": -2.26, "zz": 1.63, "mean": 4.98}, "equal_relaxation_times": {"xx": -0.71, "xz": -6.37, "yy": 12.5, "zx": -4.67, "zz": -1.71, "mean": 3.35}}, "LAK": {"equal_mean_free_paths": {"xx": 2.67, "xz": -0.692, "yy": 12.2, "zx": -1.12, "zz": 4.0, "mean": 6.28}, "equal_relaxation_times": {"xx": -0.74, "xz": -3.91, "yy": 11.5, "zx": -3.88, "zz": 0.901, "mean": 3.88}}, "HSE06": {"equal_mean_free_paths": {"xx": 0.626, "xz": 1.74, "yy": -1.91, "zx": -0.436, "zz": 4.96, "mean": 1.23}, "equal_relaxation_times": {"xx": -1.0, "xz": -0.572, "yy": 6.53, "zx": -3.08, "zz": 4.06, "mean": 3.19}}, "r²SCAN with spin–orbit coupling": {"equal_mean_free_paths": {"xx": 2.81, "xz": -0.915, "yy": 12.2, "zx": -1.22, "zz": 3.88, "mean": 6.28}, "equal_relaxation_times": {"xx": -0.739, "xz": -4.03, "yy": 11.6, "zx": -3.93, "zz": 0.799, "mean": 3.89}}}, "largest_change_of_a_component_with_finer_meshes_and_sheets_in_r²SCAN": {"equal_mean_free_paths": {"1e-10_m3_C": 0.018, "percent_of_the_largest_component": 0.2}, "equal_relaxation_times": {"1e-10_m3_C": 0.018, "percent_of_the_largest_component": 0.2}}}, "copper_calculated_likewise": {"Hall_coefficient_at_295_K_1e-10_m3_C": {"with_the_phonons'_scattering": {"r²SCAN": -0.399, "PBEsol": -0.389, "RPBE": -0.477}, "equal_mean_free_paths": {"r²SCAN": -0.357, "PBEsol": -0.358, "LAK": -0.35, "HSE06": -0.375}, "equal_relaxation_times": {"r²SCAN": -0.452, "PBEsol": -0.453, "LAK": -0.444, "HSE06": -0.472}}, "transverse_magnetoresistance_at_100_T_nm_percent": {"r²SCAN": 0.027, "PBEsol": 0.027, "LAK": 0.027, "HSE06": 0.028}}, "structure_in_r²SCAN": {"conventional_cell": {"lengths_A": [5.5412, 14.8285, 4.9158], "angles_deg": [90.0, 98.27, 90.0]}, "primitive_vectors_A": [[2.7706, -7.4142, 0.0], [2.7706, 7.4142, 0.0], [-0.707, 0.0, 4.8647]], "fractional_sites": [["Pb", 0.8525, 0.1472, 0.0005], ["Pb", 0.1472, 0.8525, 0.0005], ["P", 0.4524, 0.4524, 0.7519], ["P", 0.7385, 0.4194, 0.4603], ["P", 0.4194, 0.7385, 0.4603], ["O", 0.2588, 0.2588, 0.9391], ["O", 0.7158, 0.7158, 0.8728], ["O", 0.8728, 0.4391, 0.7177], ["O", 0.4391, 0.8728, 0.7177], ["O", 0.9086, 0.686, 0.3777], ["O", 0.686, 0.9086, 0.3777], ["O", 0.3087, 0.4765, 0.5508], ["O", 0.4765, 0.3087, 0.5508], ["O", 0.2075, 0.6236, 0.231], ["O", 0.6236, 0.2075, 0.231]]}, "notes_on_the_results": {"doubts": ["For a field along at least one axis, the Hall coefficient's sign depends on the scattering.", "In r²SCAN its ρλ differs 2.4-fold between directions, so a polycrystal's Hall coefficient can lie far from this mean."]}, "run_times": ["relaxation of the crystal in our DFT code, with no result as it ran out of memory: 927 s on 32 vCPUs (Intel Xeon).", "r²SCAN relaxation of the crystal, with a search for lower electronic states, in our DFT code (15 atoms): 1,535 s on 60 vCPUs (Intel Xeon).", "r²SCAN Fermi sheets at 295 K, with their orbits in a magnetic field, in our DFT code (15 atoms): 224 s on 16 vCPUs (Intel Xeon).", "r²SCAN Fermi sheets at 0 K, with their orbits in a magnetic field, in our DFT code, 2 runs (15 atoms): 162 to 164 s each on 16 vCPUs (AMD EPYC, Intel Xeon).", "PBEsol Fermi sheets at 295 K, with their orbits in a magnetic field, in our DFT code (15 atoms): 181 s on 16 vCPUs (Intel Xeon).", "PBEsol Fermi sheets at 0 K, with their orbits in a magnetic field, in our DFT code (15 atoms): 71 s on 16 vCPUs (AMD EPYC).", "LAK Fermi sheets at 295 K, with their orbits in a magnetic field, in our DFT code (15 atoms): 89 s on 16 vCPUs (AMD EPYC).", "LAK Fermi sheets at 0 K, with their orbits in a magnetic field, in our DFT code (15 atoms): 134 s on 16 vCPUs (Intel Xeon).", "HSE06 Fermi sheets at 295 K, with their orbits in a magnetic field, in our DFT code (15 atoms): 596 s on 16 vCPUs (AMD EPYC).", "HSE06 Fermi sheets at 0 K, with their orbits in a magnetic field, in our DFT code (15 atoms): 1,427 s on 16 vCPUs (AMD EPYC 9755).", "r²SCAN with spin–orbit coupling Fermi sheets at 295 K, with their orbits in a magnetic field, in our DFT code (15 atoms): 373 s on 16 vCPUs (AMD EPYC).", "r²SCAN with spin–orbit coupling Fermi sheets at 0 K, with their orbits in a magnetic field, in our DFT code (15 atoms): 334 s on 16 vCPUs (AMD EPYC)."]}